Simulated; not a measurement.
{"material": "amorphous Sn₅₆Mg₂₃Zn₁₆W₅ oxide", "family": "amorphous oxide semiconductors", "design": {"base": "Sn", "second": "Mg", "second_percent": 23, "third": "Zn", "third_percent": 16, "fourth": "W", "fourth_percent": 5}, "nominal_atomic_percent": {"Mg": 8.65, "O": 62.41, "Sn": 21.05, "W": 1.88, "Zn": 6.02}, "method": "One cell of this glass, which learned potentials quenched from the melt and DFT then relaxed. One cell's values scatter about the glass's. Springs kept the hot anions from pairing. So fast a quench leaves more disorder than a real glass has, and the composition may really crystallise or unmix. VASP then calculated the cells in r²SCAN+rVV10 at one k-point, without spin. A cell counts as relaxed if no force is over 0.15 eV/Å. A learned potential proposes how the ions follow a strain or a field, and directions in which it slides are pinned. That can leave one cell's modulus a fifth too high. The moduli are Voigt's averages, an upper bound. Neighbours are counted within 1.32 times the cation's usual distance to its three nearest anions, and their means are over the cations. The mean bond length averages each kind of bond's median. The formation energy is from the elements' crystals and molecules, whose runs had their own cutoff and k-meshes, with no correction. The electrons' responses are plain r²SCAN's. ε∞ is from our DFT code, by perturbation theory on a 3×3×3 mesh, with the cells as VASP had relaxed them. The ions' part of κ is VASP's, with Born charges from a finite field at one k-point. The spectrum is VASP's, of independent electrons on a 3×3×3 mesh, with the empty bands raised by HSE06's shift. Tauc's line is fitted where α is 30,000 to 200,000 per cm, and no gap is given where it ends well below the cells' lowest transitions. The index is at 633 nm, from our DFT code's ε∞, with that spectrum's dispersion.", "check_against_measurements": {"summary": "Against measurements on dense films and bulk glasses of oxides and oxynitrides, this method's mean error, and its root-mean-square error in a change, were: density 1% low and 5% (45 cases); Young's modulus 18% low and 21% (29 cases); index 1% high and 3% (34 cases); dielectric constant κ 3% low and 37% (76 cases); Tauc gap 13% low and 23% (31 cases, and 1 with no value). Over amorphous materials of all sorts, they were 1% high and 2% for 50 bond lengths, and 1% high and 13% for 53 coordination numbers. No formation energy or thermal conductivity was compared. Those cases had ε∞ from VASP's finite field at one k-point, so the index and κ with our DFT code's ε∞ haven't been compared with measurements.", "properties": {"density": {"bar": "met", "least_change_taken_as_resolved": "12%"}, "Young's modulus": {"bar": "missed, with an error in a change of 21% (23% among films), against a bar of 11% and 64% for predicting no change", "least_change_taken_as_resolved": "26%"}, "refractive index": {"bar": "missed, with an error in a change of 4.1% among films, against a bar of 3.5% and 19% for predicting no change", "least_change_taken_as_resolved": "7%"}, "dielectric constant κ": {"bar": "missed, with an error in a change of 37% (45% among films), against a bar of 15% and 90% for predicting no change", "least_change_taken_as_resolved": "57%"}, "mean bond length": {"bar": "missed, with an error in a change of 2.7% among films, against a bar of 2% and 22% for predicting no change", "least_change_taken_as_resolved": "4%"}, "mean coordination number": {"bar": "missed, with an error in a change of 13% (15% among films), against a bar of 10% and 69% for predicting no change", "least_change_taken_as_resolved": "17%"}}}, "atoms_in_the_cell": {"Mg": 9, "O": 63, "Sn": 21, "W": 2, "Zn": 6}, "density_g_per_cm3": 5.839, "youngs_modulus_gpa": 115.663, "mean_coordination": 5.421, "mean_bond_length_angstrom": 2.049, "formation_energy_ev_per_atom": -1.986, "static_dielectric_constant": 12.532, "refractive_index": 2.017, "bulk_modulus_gpa": 100.884, "shear_modulus_gpa": 44.183, "electronic_dielectric_constant": 3.905, "hse06_gap_between_levels_at_gamma_ev": 3.02, "failures": [], "structure_from_the_learned_potential": {"cubic_cell_side_angstrom": 10.866, "positions_angstrom": {"Mg": [[4.956, 8.005, 2.062], [10.512, 0.337, 9.186], [7.022, 3.558, 5.416], [4.292, 5.074, 7.427], [0.644, 4.997, 10.386], [7.965, 4.554, 10.402], [4.334, 8.361, 7.219], [6.783, 10.434, 2.474], [9.394, 6.117, 5.116]], "O": [[4.306, 5.58, 2.043], [0.746, 0.7, 7.653], [0.348, 4.502, 1.467], [1.213, 3.397, 9.317], [2.726, 4.052, 6.609], [10.286, 8.617, 7.931], [4.973, 1.143, 4.924], [2.383, 5.825, 0.311], [6.123, 4.295, 0.672], [6.949, 5.708, 9.093], [7.688, 3.472, 3.385], [6.182, 1.539, 1.519], [10.832, 3.249, 6.64], [8.92, 3.379, 8.944], [4.116, 3.898, 9.134], [2.842, 7.062, 6.381], [4.881, 10.119, 2.376], [5.222, 3.87, 4.38], [6.428, 10.536, 10.748], [0.622, 0.999, 10.834], [9.687, 5.703, 9.602], [5.448, 3.405, 6.91], [6.879, 8.566, 3.12], [1.578, 8.524, 0.883], [8.296, 4.866, 6.346], [4.215, 8.687, 0.256], [10.741, 9.613, 10.295], [6.027, 0.577, 7.871], [4.337, 6.442, 9.615], [2.547, 0.064, 1.316], [0.023, 10.232, 2.461], [10.385, 2.217, 3.304], [8.488, 0.265, 1.597], [5.498, 9.431, 5.696], [8.679, 2.797, 0.747], [5.653, 8.752, 8.61], [9.638, 7.734, 0.979], [2.665, 8.606, 8.434], [2.354, 3.927, 3.902], [3.868, 1.219, 10.101], [10.735, 6.065, 6.788], [10.215, 10.632, 5.138], [8.545, 0.592, 9.503], [1.897, 1.82, 5.319], [0.55, 8.288, 5.612], [8.433, 5.335, 1.436], [7.775, 1.931, 6.174], [3.459, 1.584, 7.34], [0.961, 6.916, 9.412], [6.622, 2.308, 9.816], [2.523, 9.811, 4.81], [6.89, 6.084, 3.69], [9.519, 7.431, 3.609], [8.062, 10.124, 6.997], [6.45, 7.265, 0.954], [7.624, 0.102, 4.122], [3.073, 3.407, 1.054], [4.312, 7.726, 3.904], [5.455, 6.658, 6.528], [8.013, 8.351, 9.571], [10.289, 4.718, 4.095], [8.075, 7.57, 5.886], [1.675, 6.746, 3.109]], "Sn": [[4.445, 10.707, 0.521], [2.42, 7.834, 4.592], [9.907, 7.757, 9.853], [9.485, 9.007, 6.081], [6.176, 7.336, 9.894], [9.437, 0.482, 3.436], [6.622, 0.334, 5.872], [6.045, 4.502, 2.686], [1.148, 7.531, 7.435], [4.263, 4.737, 0.047], [7.174, 10.056, 8.854], [9.446, 3.918, 2.413], [9.771, 4.634, 7.745], [8.069, 7.161, 2.219], [2.727, 7.656, 10.234], [4.941, 2.167, 8.559], [3.907, 2.783, 5.491], [2.265, 4.937, 2.218], [6.164, 7.659, 4.848], [0.66, 3.303, 4.731], [1.668, 2.508, 7.585]], "W": [[7.506, 1.462, 0.35], [0.911, 10.27, 0.909]], "Zn": [[2.149, 2.263, 10.696], [8.134, 1.997, 7.993], [1.247, 0.004, 5.855], [7.158, 6.126, 7.25], [0.102, 7.434, 2.328], [4.189, 10.411, 4.166]]}}, "structure_relaxed_by_dft": {"cubic_cell_side_angstrom": 10.84, "positions_angstrom": {"Mg": [[4.922, 7.957, 2.057], [10.483, 0.376, 9.181], [7.004, 3.566, 5.396], [4.26, 5.094, 7.379], [0.631, 5.002, 10.361], [7.95, 4.541, 10.375], [4.317, 8.36, 7.196], [6.77, 10.405, 2.464], [9.39, 6.103, 5.115]], "O": [[4.306, 5.6, 2.021], [0.753, 0.696, 7.652], [0.35, 4.485, 1.456], [1.184, 3.41, 9.286], [2.701, 4.041, 6.576], [10.251, 8.579, 7.903], [4.967, 1.14, 4.895], [2.375, 5.813, 0.303], [6.107, 4.267, 0.654], [6.924, 5.696, 9.081], [7.681, 3.45, 3.378], [6.131, 1.508, 1.492], [10.802, 3.219, 6.612], [8.909, 3.346, 8.933], [4.072, 3.894, 9.099], [2.839, 7.001, 6.393], [4.869, 10.066, 2.379], [5.205, 3.859, 4.347], [6.41, 10.505, 10.718], [0.613, 1.017, 10.832], [9.653, 5.691, 9.578], [5.427, 3.401, 6.882], [6.859, 8.543, 3.121], [1.579, 8.505, 0.889], [8.288, 4.851, 6.34], [4.215, 8.677, 0.238], [10.729, 9.6, 10.258], [6.029, 0.598, 7.848], [4.319, 6.433, 9.577], [2.544, 0.065, 1.322], [0.018, 10.189, 2.478], [10.369, 2.215, 3.302], [8.472, 0.278, 1.598], [5.488, 9.408, 5.684], [8.649, 2.8, 0.744], [5.636, 8.734, 8.576], [9.617, 7.712, 0.978], [2.652, 8.604, 8.407], [2.354, 3.942, 3.894], [3.845, 1.209, 10.066], [10.74, 6.023, 6.774], [10.211, 10.608, 5.139], [8.516, 0.586, 9.511], [1.904, 1.801, 5.267], [0.54, 8.225, 5.58], [8.395, 5.323, 1.445], [7.766, 1.932, 6.127], [3.447, 1.574, 7.309], [0.958, 6.904, 9.397], [6.602, 2.314, 9.778], [2.543, 9.753, 4.865], [6.882, 6.059, 3.694], [9.497, 7.44, 3.621], [8.043, 10.096, 6.979], [6.433, 7.255, 0.961], [7.623, 0.055, 4.12], [3.085, 3.393, 1.068], [4.297, 7.688, 3.907], [5.443, 6.64, 6.517], [7.988, 8.333, 9.553], [10.279, 4.722, 4.081], [8.06, 7.537, 5.888], [1.678, 6.732, 3.095]], "Sn": [[4.445, 10.703, 0.54], [2.412, 7.784, 4.601], [9.879, 7.745, 9.827], [9.462, 8.984, 6.052], [6.154, 7.328, 9.877], [9.423, 0.483, 3.441], [6.604, 0.336, 5.85], [6.046, 4.495, 2.665], [1.141, 7.514, 7.422], [4.253, 4.731, 0.035], [7.155, 10.029, 8.824], [9.43, 3.912, 2.407], [9.764, 4.603, 7.733], [8.055, 7.153, 2.223], [2.72, 7.648, 10.207], [4.917, 2.169, 8.534], [3.89, 2.776, 5.454], [2.262, 4.934, 2.204], [6.151, 7.632, 4.844], [0.669, 3.299, 4.718], [1.663, 2.503, 7.568]], "W": [[7.493, 1.451, 0.332], [0.899, 10.251, 0.912]], "Zn": [[2.141, 2.272, 10.674], [8.066, 2.011, 7.962], [1.266, 10.839, 5.858], [7.164, 6.133, 7.244], [0.109, 7.466, 2.341], [4.181, 10.367, 4.168]]}}, "run_times": ["melt and quench on the learned potential PET-MAD-S 1.6, 6 runs (99 to 101 atoms): 2,623 to 4,063 s each on 16 vCPUs (AMD EPYC, Intel Xeon).", "r²SCAN response to a field in our DFT code, 4 runs (99 to 101 atoms): 29 to 33 s each on one H100."]}